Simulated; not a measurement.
{"formula": "NaHoS2", "space_group": "R-3m", "property": "Seebeck coefficient against doping and temperature", "of": {"carriers": "electrons"}, "method": {"name": "Boltzmann equation at a constant relaxation time, on r²SCAN's bands with spin–orbit coupling", "program": "VASP 6.6.1 and BoltzTraP2 26.3.1", "known_error": "In our only tests with gaps over 1 eV in r²SCAN, on three oxides and TiCoSb, whose gaps reach 2.2 eV, it fell short of all 14 measured coefficients, typically by a third."}, "notes": ["The bands are VASP's, with its own PAW files, since our DFT code can't give spin–orbit coupling with the PAW files that we made to hold 4f in the core. So their gap without the coupling can differ from the ground state's.", "BoltzTraP2 interpolated the bands from 242 k-points that symmetry leaves distinct, and misses further points near the edges by about 1 meV.", "Each mass is that of one parabolic band with as many electrons and the same conductivity or Seebeck coefficient.", "The values without an axis are for grains of all orientations side by side.", "While one sign of carrier conducts, the coefficient depends on how the relaxation time changes with energy, and not on its length. The second set of values has scattering in proportion to the density of states, which in doped crystals missed measurements by more, nearly always falling short, and sometimes had the wrong sign.", "The highest power factor is sought among the dopings of 10¹⁷ to 10²¹ per cm³ that give the coefficient the carriers' own sign, and leave the Fermi level within 0.5 eV of the gap.", "Doping only moves the Fermi level in the static crystal's bands, which is crude at 10²¹ per cm³. Phonon drag and polarons are left out, and whether the crystal can be so doped or so heated isn't calculated.", "The remaining notes are on the crystal's structure and ground state.", "Ho is calculated as trivalent, with its 4f electrons held in the core, so their moment and levels are left out. Its PAW file is pslibrary's, regenerated with an added f projector that was set by agreement with VASP.", "The gap in r²SCAN is usually too narrow, but the 4f levels that are left out, above all Pr's and Tb's, can really lie inside a wide gap, and make the real one narrower still."], "caution": "The crystal's structure or ground state is in some doubt; see the notes after the results.", "structure": {"cell": {"a": 3.949, "c": 19.832}, "sites": [["Na", "3a", 0, 0, 0], ["Ho", "3b", 0, 0, 0.5], ["S", "6c", 0, 0, 0.2424]], "relaxed_in": "r²SCAN", "starting_structure": "a measured one from the Crystallography Open Database"}, "values": {"net_doping_per_cm3": [1e+18, 1e+19, 1e+20, 1e+21], "seebeck_coefficient_microvolt_per_K": {"300 K": [-534, -338, -155, -43], "600 K": [-625, -428, -236, -83], "900 K": [-680, -482, -288, -119]}, "seebeck_coefficient_with_scattering_by_density_of_states_microvolt_per_K": {"300 K": [-483, -288, -116, -22], "600 K": [-574, -377, -188, -47], "900 K": [-626, -428, -235, -73]}, "seebeck_coefficient_by_axis_microvolt_per_K": {"a": {"300 K": [-535, -338, -156, -44], "600 K": [-627, -430, -238, -87], "900 K": [-684, -486, -292, -125]}, "c": {"300 K": [-532, -335, -152, -38], "600 K": [-619, -422, -229, -72], "900 K": [-668, -470, -274, -98]}}, "conductivity_over_relaxation_time_1e18_per_ohm_m_s": {"300 K": [0.052, 0.52, 5.1, 46], "600 K": [0.05, 0.5, 4.9, 45], "900 K": [0.048, 0.48, 4.7, 44]}, "conductivity_over_relaxation_time_by_axis_1e18_per_ohm_m_s": {"a": {"300 K": [0.059, 0.59, 5.8, 53], "600 K": [0.057, 0.57, 5.6, 53], "900 K": [0.055, 0.55, 5.5, 52]}, "c": {"300 K": [0.039, 0.39, 3.8, 31], "600 K": [0.036, 0.36, 3.6, 30], "900 K": [0.034, 0.33, 3.3, 28]}}, "fermi_level_above_the_conduction_band_bottom_eV": {"300 K": [-0.1, -0.03, 0.04, 0.25], "600 K": [-0.25, -0.13, 0.01, 0.24], "900 K": [-0.42, -0.24, -0.05, 0.22]}, "conductivity_mass_in_electron_masses": {"300 K": [0.54, 0.54, 0.55, 0.61], "600 K": [0.56, 0.56, 0.57, 0.62], "900 K": [0.59, 0.59, 0.59, 0.64]}, "seebeck_mass_in_electron_masses": {"300 K": [1.4, 1.4, 1.4, 1.4], "600 K": [1.4, 1.4, 1.4, 1.5], "900 K": [1.4, 1.4, 1.4, 1.5]}, "highest_power_factor_over_relaxation_time_1e10_W_per_m_K2_s": {"300 K": 13, "600 K": 34, "900 K": 63}, "doping_at_that_power_factor_per_cm3": {"300 K": 1e+20, "600 K": 4e+20, "900 K": 8e+20}, "seebeck_coefficient_at_that_power_factor_microvolt_per_K": {"300 K": -132, "600 K": -134, "900 K": -133}, "gap_of_these_bands_eV": 2.64}, "ground_state": {"method": "r²SCAN", "program": "our DFT code", "energy_above_hull_meV_per_atom": 0, "magnetic_order_without_4f_moments": "none"}, "notes_on_the_results": {"notes": ["The bands have a gap of 2.64 eV, against a gap of 2.71 eV without spin–orbit coupling. The 4f electrons of Ho are held in the core. That leaves out their moments, which would scatter the carriers, and their levels, which may lie in the gap and trap them.", "Within 0.3 eV of their bottom, the conduction bands have minima at the zone-boundary point k = (0, 0.5, 1) (3 valleys). Here k is in the reciprocal axes of the conventional cell. Valleys with a barrier of under 15 meV between them count as one.", "The remaining notes are on the crystal's structure and ground state.", "Learned potentials relaxed some other structures of this formula and put them higher, and DFT didn't calculate them, so one may still be lower."]}, "run_times": {"this_property": ["VASP, r²SCAN single point, 2 runs (4 atoms): 25 s (64 k-points, light settings) and 82 s (256 k-points) on 4 vCPUs (AMD EPYC).", "VASP, r²SCAN single point with band energies (4 atoms, 108 k-points, bands at 96 k-points): 2.1 min on 4 vCPUs (AMD EPYC).", "VASP, r²SCAN+SOC single point with band energies, 3 runs (4 atoms, 108 k-points): from 5.9 min (bands at 75 k-points) to 9.7 min (bands at 149 k-points) on 16 vCPUs (AMD EPYC), summing to 22 min.", "BoltzTraP2, band interpolation and Boltzmann transport (4 atoms, 4 bands, 242 irreducible k-points): 6 s on 4 vCPUs (AMD EPYC).", "BoltzTraP2, band interpolation and search for valleys (4 atoms, 4 bands, 242 irreducible k-points): 4 s on 4 vCPUs (AMD EPYC).", "Together these used 6.2 vCPU-hours."]}}